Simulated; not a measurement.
{"formula": "BaGa2O4", "space_group": "Cmc2_1", "property": "large polarons", "method": {"name": "r²SCAN, by Fröhlich's model and Feynman's solution of it, from the band masses, the Born charges and the vibrations at Γ", "program": "dft", "known_error": "In our tests on six simple semiconductors and halides, the electrons' coupling lay within 20% of the value that follows from measurements in five (listed by Devreese, arXiv:cond-mat/0004497) and was half of it in CuCl (whose measured phonon we took from memory), and holes, edges of d or f bands and compounds of Pb, Bi or Po weren't tested."}, "notes": ["Masses are in electron masses, at the polar phonons' energy from each band edge, and α is the Fröhlich coupling. The model leaves out short-range forces, which can trap a carrier whatever its α.", "Here k is in the reciprocal vectors of the cell that is given.", "The remaining notes are on the crystal's structure and ground state.", "The gap in r²SCAN is typically 20 to 30% too narrow, by our tests."], "caution": "Some of these results are doubtful; see the notes after them.", "values": {"electron_frohlich_coupling": 2.32, "electron_polaron_binding_meV": 112, "electron_polaron_mass_m_e": 0.59, "hole_frohlich_coupling": null, "hole_polaron_binding_meV": null, "hole_polaron_mass_m_e": null, "mean_longitudinal_polar_phonon_meV": 47}, "structure": {"cell": {"a": 8.51, "b": 18.835, "c": 5.337}, "sites": [["Ba", "4a", 0, 0.1195, 0], ["Ba", "4a", 0, 0.37, 0.4643], ["Ga", "8b", 0.2042, 0.2102, 0.4728], ["Ga", "8b", 0.216, 0.0442, 0.4935], ["O", "4a", 0, 0.0525, 0.4845], ["O", "4a", 0, 0.2205, 0.3655], ["O", "8b", 0.2101, 0.3732, 0.8515], ["O", "8b", 0.2116, 0.2107, 0.818], ["O", "8b", 0.2243, 0.4635, 0.324]], "relaxed_in": "r²SCAN", "starting_structure": "a guess, made by putting other elements into another crystal's structure, and relaxing or resizing it with learned potentials"}, "ground_state": {"method": "r²SCAN", "program": "dft", "energy_above_hull_meV_per_atom": 0, "magnetic_order": "none"}, "notes_on_the_results": {"notes": ["ε∞ is 3.29 and ε₀ is 10.7, and 1/ε∞ − 1/ε₀, as a mean over directions, is 0.211. The longitudinal polar modes that screen most lie between 17 and 91 meV. One mean stands for them only roughly.", "Electrons, at Γ: the conductivity mass is 0.37, and α uses ⟨√m⟩² = 0.37. Summed over the polar modes, α is 2.32, and with a mean phonon of 47 meV the length √(ħ/2mω) is 14.8 Å. The polaron is bound by 112 meV, and its mass is 0.59.", "Holes, at the zone-boundary point k = (0.5, 0.5, 0): the conductivity mass is 20, and α uses ⟨√m⟩² = 32. Summed over the polar modes, α is 21.33, and with a mean phonon of 47 meV the length √(ħ/2mω) is 1.6 Å. The polaron is bound by 2390 meV, and its mass is 130000. With the band's anisotropy, the coupling is taken to add to the polaron's mass as α = 24.28 would in a round band. By direction and band, the masses run from about 14 to 110 or more, so one mass stands for them only roughly. The polaron's binding and mass are unsure, since so strongly coupled a carrier may well trap itself and hop, which a large polaron's model doesn't describe. None of these numbers for the holes counts as a value, since in r²SCAN another valley at a point near k = (0.5, 0.5, 0.44), or a flat stretch of the band, lies within 0.05 eV of their edge, and the model leaves that out."]}, "run_times": {"this_property": ["r²SCAN DFPT Γ-point phonons, permittivity and Born charges with their ground state (28 atoms, 24 k-points, further k-points of its own for the field's response): 2.2 min on 16 vCPUs (AMD EPYC).", "r²SCAN single point with band energies, 4 runs (28 atoms, 24 k-points): from 14 s (bands at 18 k-points) to 39 s (bands at 91 k-points) on 16 vCPUs (AMD EPYC), summing to 95 s.", "Together these used 61 vCPU-minutes."]}}